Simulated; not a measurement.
{"formula": "BaPt6Al12", "space_group": "R-3m", "property": "Bader charges", "method": {"name": "r²SCAN, with Bader's analysis of the density", "program": "our DFT code", "known_error": "In our tests on over 100 crystals, our DFT code's and VASP's mean charges of an element differed by 0.01 e in the median, and by about 0.3 e at most, in perchlorates, where our DFT code's match a calculation with all the electrons."}, "notes": ["Sites are numbered by element in the order of the structure's list, and are given only where an element's atoms differ by 0.05 e or more.", "A Bader charge is not an oxidation state: in a salt it's usually smaller, and in an alloy it also counts how the atoms share the space.", "Our own script averages the atoms' charges, and gives any maximum of the density on a bond between two like atoms of a non-metal or metalloid to those atoms.", "Electrons between the atoms, as in an electride, count as an atom's unless the density has a maximum there.", "The values leave out spin–orbit coupling."], "structure": {"cell": {"a": 11.489, "c": 8.677}, "sites": [["Ba", "3a", 0, 0, 0], ["Pt", "18h", 0.1417, 0.8583, 0.5875], ["Al", "18g", 0.3818, 0, 0.5], ["Al", "18h", 0.0877, 0.9123, 0.325]], "relaxed_in": "r²SCAN", "starting_structure": "a calculated one from the Alexandria database"}, "values": {"mean_charges_e": {"Ba": 1.15, "Pt": -3.63, "Al": 1.72}, "charges_of_unlike_sites_e": {"Al1": 1.98, "Al2": 1.45}, "mean_basin_volumes_Å3": {"Ba": 26.3, "Pt": 34.1, "Al": 8.3}}, "ground_state": {"method": "r²SCAN", "program": "our DFT code", "energy_above_hull_meV_per_atom": 59, "magnetic_order": "none"}, "run_times": {"this_property": ["Our DFT code, r²SCAN single point with Bader charges (19 atoms, 7×7×7 k-mesh): 20 s on 16 vCPUs (AMD EPYC)."]}}